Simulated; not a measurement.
{"formula": "La2O3", "space_group": "P-3m1", "property": "barrier to an ion's migration", "of": {"ion": "O", "charge": -2, "mechanism": "vacancy", "path": "the easiest that leads in all three directions"}, "method": {"name": "r²SCAN in a supercell, on paths from nudged elastic bands in the learned potential PET-MAD", "program": "The DFT code, with UPET 0.3.1 and ASE 3.30 for the paths", "known_error": "For doubly charged ions in crystals without moments we have compared only four barriers with measurements, which plain r²SCAN missed by 0.1 to 0.3 eV, three of them too low."}, "notes": ["The barrier is the least energy, above the lowest form of one isolated vacancy, at which the hops that were found join into one network in three directions. The energy to make the vacancy, its binding to other defects, and zero-point motion are left out.", "The supercell has 45 atoms and repeats every 9.2 Å, with the crystal's lattice held. The vacancy is made by removing O²⁻, against a uniform background charge, so no polaron goes with it.", "The potential's own values come from structures that the learned potential PET-MAD relaxed and DFT didn't. The potential was trained on r²SCAN, and has no notion of charge.", "An element's sites are numbered in the order in which the structure lists them.", "Fixed settings of the search for hops, unless a run says otherwise: BFGS relaxes the defect's forms to 0.015 eV/Å or for 150 steps, whichever comes first. A band starts with 5 to 9 images between its ends, and has springs of 1 eV/Å² and the improved tangent. FIRE moves it to 0.3 eV/Å or for 25 steps, and then, with its top image climbing and looser limits for the others, to 0.04 eV/Å or for 80 steps. A band that passes a resting place is split there. A top image that hasn't settled is then moved on its own, by BFGS. A hop is given up if its ends relax to other places, if over 0.12 eV/Å is left on its top image, or if an atom jumps over 2.2 Å between images. In a larger cell BFGS relaxes each form and saddle to 0.01 eV/Å or for 110 steps, with a saddle kept from moving along its band. Any band still running 120 minutes into the search is stopped, and so is any relaxation at 180 minutes.", "Fixed settings of DFT's correction of a hop: it takes up to 10 quasi-Newton steps, which start from the potential's force constants and move no atom over 0.2 Å. They end once the next is predicted to change the energy by under 0.02 eV, or 0.06 after the last that is allowed, and that change is added. A saddle whose first forces reach 0.15 eV/Å (rms) is also tested by a step off it.", "The remaining notes are on the crystal's structure and ground state.", "The gap in r²SCAN is typically 20 to 30% too narrow, by our tests."], "caution": "Some of these results are doubtful; see the notes after them.", "values": {"barrier_in_all_three_directions_eV": 0.8, "hops_calculated_in_DFT": [{"between": "O2 and O1", "length_Å": 3.14, "direction": "along ⟨−1 1 1⟩", "saddle_above_the_lowest_form_eV": 0.53}, {"between": "O2 and O2", "length_Å": 2.89, "saddle_above_the_lowest_form_eV": 0.8}], "energy_above_the_lowest_form_eV": {"O2": 0.0, "O1": 0.53}, "neighbours_of_the_moving_ion": {"at_the_limiting_saddle": "2 La at 2.21 Å and 4 O at 3.07 Å", "nearest_other_atom_there": "La at 3.36 Å", "nearest_La_there_had_they_not_moved": "1.93 Å", "nearest_La_when_it_is_on_its_lattice_site": "4 at 2.37 to 2.45 Å"}, "by_the_learned_potential_alone": {"barrier_in_all_three_directions_without_size_correction_eV": 0.74, "energies_along_the_limiting_hop_without_size_correction_eV": [0.0, 0.15, 0.51, 0.74, 0.54, 0.18, 0.02], "limiting_hop_bows_by_Å": 0.0}}, "structure": {"cell": {"a": 3.935, "c": 6.126}, "sites": [["La", "2d", "1/3", "2/3", 0.2461], ["O", "1a", 0, 0, 0], ["O", "2d", "1/3", "2/3", 0.6461]], "relaxed_in": "r²SCAN", "starting_structure": "a calculated one from the Materials Project"}, "ground_state": {"method": "r²SCAN", "program": "dft", "energy_above_hull_meV_per_atom": 0, "magnetic_order": "none"}, "notes_on_the_results": {"notes": ["As the potential relaxes it in this supercell, without DFT, the vacancy is lowest at O2. It is 0.35 eV higher at O1.", "The barrier isn't corrected for the strain between the defect and its periodic copies, which is often worth 0.1 eV. The potential's correction, from a cell of 315 atoms (18.4 Å), wasn't applied, since its energies, on structures that it relaxed and DFT didn't, shift there against each other by up to 0.19 eV, which for an anion's vacancy may come from a change of its charge in the potential, and not from strain. By a sum over point charges, the charge's interaction with its copies makes the barrier too high by about 0.6 eV divided by the static permittivity, which wasn't calculated.", "On the potential's vacancy and saddle, r²SCAN found forces of 0.10 eV/Å (rms). Relaxing them in r²SCAN moved atoms by up to 0.17 Å. That took 1 step for the vacancy and 1 step for the saddle.", "The easiest path, which crosses the crystal in the ab plane, takes 0.53 eV, by a calculation that rests partly on structures which only the potential relaxed.", "In the supercell the potential has 0.54 eV for the saddle that limits its own easiest path, and on the same structures, with no atom moved, a second potential, PET-OMat, has 0.43 eV.", "The search follows a limited number of forms and hops, and can miss a lower path. Of 4 candidate hops, 3 were followed to a saddle."]}, "run_times": {"this_property": ["The learned potential PET-MAD, relaxations and nudged elastic bands for a vacancy's hops (44 atoms, at least 3 paths, minima and saddles relaxed again with 314 atoms): 2.6 min on 16 vCPUs (AMD EPYC).", "The learned potential PET-MAD, finite-difference Hessian to precondition DFT's steps, 4 runs (44 atoms): 32 to 37 s each on 4 vCPUs (AMD EPYC), summing to 2.3 min.", "r²SCAN single point, 9 runs (44 atoms, 1 k-point, charged cell): 18 to 29 s each on 4 vCPUs (Intel Xeon), summing to 3.6 min.", "Together these used 66 vCPU-minutes."]}}